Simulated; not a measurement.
{"formula": "MnInO3", "space_group": "P6_3/mmc", "property": "core-level shift in X-ray photoemission", "of": {"line": "Mn 2p", "reference": "ferromagnetic MnP, in space group 62"}, "method": {"name": "r²SCAN without a U or spin–orbit coupling, with a core electron lifted to the lowest empty level on one atom in a supercell of 80 atoms, and the valence electrons relaxed (ΔSCF). Our own script subtracts the reference crystal's result", "program": "VASP 6.6.1, with our DFT code and pydefect 0.10.1 for a charged supercell's images", "known_error": "Our only tests on magnets were ten lines of Fe, Co, Ni, NiO, Co₃Sn₂S₂, CuBi₂O₄ and VN (to which r²SCAN gives moments), of which divalent Cu's lay 1.9 eV below the measured one with the electron lifted as here, and the others from 0.7 below to 0.4 above, while in ionic oxides without moments most lines were about 1 eV too high."}, "notes": ["Counted from the valence band's top, as the known error's measurements of such crystals are too, a shift tells as much of that top as of the atom's charge. Counted from the Fermi level, as most spectra are, the line would lie higher by up to that top's real distance from the conduction band. The top is r²SCAN's, whose error differs between kinds of state, so a small shift between two crystals with unlike tops may be the functional's.", "A positive shift is a higher binding energy than the reference's. The initial-state part is from the level's depth in the ground state, and the screening part is positive where the hole is screened less well than in the reference. Satellites, vibrations and surfaces are left out.", "The reference was calculated at its measured structure.", "The remaining notes are on the crystal's structure and ground state.", "Another structure of this formula, one from the Materials Project in space group P6_3cm, lies 6 meV per atom below the crystal.", "A real form can lie above another if it is made at high pressure or temperature. DFT can also misrank two forms, as r²SCAN puts rutile above anatase, and hcp Co above bcc.", "In our tests on oxides, the gap in r²SCAN with a U missed measured ones by 0.5 eV on average, and was about as often too wide as too narrow.", "r²SCAN+U can choose the wrong magnetic order, or give one to a crystal that really has none."], "caution": "The crystal's structure or ground state is in some doubt; see the notes after the results.", "values": {"binding_energy_from_the_valence_band_top_eV": 639.45, "binding_energy_shift_eV": 0.75, "initial_state_part_eV": 0.06, "screening_part_eV": 0.69, "counted_from": "the valence band's top", "reference_counted_from": "the Fermi level"}, "structure": {"cell": {"a": 3.403, "c": 11.599}, "sites": [["Mn", "2c", "1/3", "2/3", 0.25], ["In", "2a", 0, 0, 0], ["O", "2b", 0, 0, 0.25], ["O", "4f", "1/3", "2/3", 0.0852]], "relaxed_in": "r²SCAN+U (U = 1.7 eV on Mn)", "starting_structure": "a calculated one from the Materials Project"}, "ground_state": {"method": "r²SCAN+U", "program": "our DFT code", "energy_above_hull_meV_per_atom": 7, "magnetic_order": "antiferromagnetic", "kind_of_order_is_decided_in_this_method": false}, "notes_on_the_results": {"notes": ["The spins were started in the crystal's antiferromagnetic order, but without its U. The calculated moment on Mn, if it is real, would split the line into a multiplet. That is left out, since the level is averaged over both spins, so a spectrum's tallest peak may lie elsewhere. The hole changes its atom's valence moment from 3.2 to 3.7 μB. A real line then has satellites, and this is the energy of its best screened part.", "In r²SCAN, whose gaps are usually too narrow, the hole pulls an empty level down to the valence band, and electrons fall into it. That makes the energy less sure than usual. With the core electron taken out, the supercell's charge then spreads through that band, and a point charge's correction for its periodic images doesn't apply. So the energy is a neutral supercell's, in which the core electron stays, and which has no such correction. That stands for photoemission with the lowered level filled, since taking an electron from the valence band's top, far from the hole, costs nothing on this scale. If a real hole pulls such a level down too, its line has satellites, and this is the energy of its best screened part.", "In the reference, the hole changes its atom's moment from 1.9 to 0.3 μB, which is part of the screening there.", "The level's depth is from the crystal's own cell, and the screening part from two runs of the supercell with the same settings, with the hole and without. There the hole's atom is a species of its own, and the others may have softer PAW files. The neutral supercell was run beside a charged one, and is taken since its energy is lower than that one's with the correction. Its valence band's top is placed by a further run of the crystal's own cell, with the other atoms' PAW files.", "The remaining notes are on the crystal's structure and ground state.", "The magnetic order is undecided, since the states that were compared may fill their orbitals differently.", "In rougher runs, whose k-points may differ, another magnetic order lies only 1.0 meV per Mn below the one that is given, and has a gap in r²SCAN+U that is about 0.4 eV wider.", "In its magnetic order, a distortion strains the crystal by up to 0.6%, which is averaged out in the structure that is given."]}, "run_times": {"this_property": ["Our DFT code, PBEsol+U DFPT permittivity and Born charges with their ground state (20 atoms, 162 k-points, further k-points of its own for the field's response, spin-polarised): 60 s on 16 vCPUs (AMD EPYC).", "pydefect, image-charge correction: 2 s on 4 vCPUs (AMD EPYC).", "Its runs, timed or not, include those on its reference."]}}